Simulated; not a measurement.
{"formula": "NaLiB4O7", "space_group": "Fdd2", "property": "band gap under pressure", "method": {"name": "r²SCAN, from cells of slightly less and more volume with the shape and atoms relaxed, at 0 K", "program": "dft", "known_error": "In our tests of r²SCAN on nine mostly stiff crystals without moments, the gap's dE/d ln V was on average 1.0 eV from the measured one and its dE/dP 7 meV per GPa, though a soft crystal's error per GPa can be many times that."}, "notes": ["The remaining notes are on the crystal's structure and ground state.", "The gap in r²SCAN is typically 20 to 30% too narrow, by our tests."], "structure": {"cell": {"a": 13.223, "b": 14.228, "c": 10.164}, "sites": [["Na", "16b", 0.098, 0.2397, 0], ["Li", "16b", 0.0021, 0.3688, 0.753], ["B", "16b", 0.0349, 0.4235, 0.4691], ["B", "16b", 0.0445, 0.1204, 0.5681], ["B", "16b", 0.0873, 0.4741, 0.9506], ["B", "16b", 0.1226, 0.2939, 0.3366], ["O", "8a", 0, 0, 0.3668], ["O", "8a", 0, 0, 0.8852], ["O", "16b", 0.0394, 0.095, 0.0755], ["O", "16b", 0.0438, 0.3343, 0.3998], ["O", "16b", 0.0553, 0.3941, 0.0369], ["O", "16b", 0.0716, 0.2012, 0.6288], ["O", "16b", 0.1168, 0.0549, 0.5364], ["O", "16b", 0.1179, 0.2046, 0.2847]], "relaxed_in": "r²SCAN", "starting_structure": "a calculated one from the Materials Project"}, "values": {"gap_slope_with_pressure_meV_per_GPa": 109, "gap_slope_with_log_volume_eV": -7.01, "least_direct_gap_slope_with_log_volume_eV": -7.01, "hydrostatic_bulk_modulus_GPa": 64.1}, "ground_state": {"method": "r²SCAN", "program": "dft", "energy_above_hull_meV_per_atom": 0, "band_gap_eV": 6.68, "magnetic_order": "none"}, "notes_on_the_results": {"notes": ["With 2% less and more volume (steps of 0.02 in ln V), and the shape and atoms relaxed, the pressure changes by +1.35 and −1.21 GPa, which is a bulk modulus of 64.1 GPa. Each 1% of volume changes a by 0.27%, b by 0.12% and c by 0.61%.", "The r²SCAN gap changes by +142 meV when squeezed and by −138 meV when stretched, so dE/d ln V is −7.01 eV and dE/dP is 109.4 meV per GPa.", "The gap stays direct, so the least direct gap has nearly the same slope."]}, "run_times": {"this_property": ["r²SCAN relaxation in a fixed cell, 6 runs (52 atoms, 105 k-points): from 34 s (3 steps) to 91 s (7 steps) on 16 vCPUs (AMD EPYC), summing to 6.2 min.", "r²SCAN single point with band energies, 3 runs (52 atoms, 3×3×3 k-mesh, bands at 28 k-points): 16 to 21 s each on 16 vCPUs (AMD EPYC), summing to 58 s.", "Together these used 1.9 vCPU-hours."]}}